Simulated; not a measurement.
{"formula": "Nd10Au3As8O10", "space_group": "I4/m", "property": "surface energy and work function", "of": {"face": "(2 1 3)", "terminations": ["Au, with As at 0.14 Å beneath it as cut", "As, with As at 0.25 Å and 5 O at 0.65 Å beneath it as cut"]}, "method": {"name": "r²SCAN on a slab", "program": "our DFT code", "known_error": "In our r²SCAN tests, work functions were 0.2 eV too low on average and up to 0.7 (37 faces of 16 crystals), and five elements' mean surface energies within 21% of measurement; compounds' are untested."}, "notes": ["The surface stress is rough: in our test on one face of a metal, it went from 0.8 to 1.9 N/m with the mesh and the thickness.", "The cut breaks 8.1 Nd–As (3.15 to 3.35 Å), 5.0 Nd–O (2.32 to 2.38 Å), 2.0 Au–As (2.57 to 2.61 Å), 2.0 Nd–Au (3.32 Å) and 1.0 As–As (2.55 Å) bonds per nm², for the two new faces together.", "The slab's two sides differ, so its energy and stress are their means, and any pair of numbers is in the order of the terminations.", "The slab is bare and stoichiometric. A learned potential (PET-OMat) chose its cut and starting positions, from which r²SCAN relaxed it, with its middle held. A reconstruction may have been missed, and no other thickness was tried.", "The values leave out spin–orbit coupling.", "The remaining notes are on the crystal's structure and ground state.", "Nd is calculated as trivalent, with its 4f electrons held in the core, so their moment and levels are left out. Its PAW file is pslibrary's, regenerated with an added f projector that was set by agreement with VASP.", "The ground state's values with spin–orbit coupling are our DFT code's without it, plus the changes that VASP finds in r²SCAN, since our DFT code can't add it with our PAW files that hold 4f electrons in the core."], "caution": "Some of these results are doubtful; see the notes after them.", "structure": {"cell": {"a": 9.225, "c": 14.69}, "sites": [["Nd", "4e", 0, 0, 0.3388], ["Nd", "16i", 0.099, 0.2945, 0.1751], ["Au", "2a", 0, 0, 0], ["Au", "4c", 0, 0.5, 0], ["As", "8h", 0.1284, 0.7523, 0], ["As", "8h", 0.2633, 0.4042, 0], ["O", "4d", 0, 0.5, 0.25], ["O", "16i", 0.1007, 0.803, 0.2549]], "relaxed_in": "r²SCAN", "starting_structure": "a calculated one from the Materials Project", "slab": {"atoms": 124, "thickness_A": 12.6, "surface_cell": {"a": 9.82, "b": 20.63, "gamma": 77.9}}}, "values": {"mean_surface_energy_J_per_m2": 0.84, "work_function_eV": [3.75, 3.73], "mean_tensile_surface_stress_averaged_over_directions_N_per_m": 1.5, "outer_atoms_move_out_from_slab_middle_A": [{"Au": -1.25}, {"As": -0.16}]}, "ground_state": {"method": "r²SCAN", "program": "our DFT code", "energy_above_hull_meV_per_atom": 0, "magnetic_order_without_4f_moments": "none"}, "notes_on_the_results": {"notes": ["Relaxing forms new As–As bonds of 2.56 Å in place of severed ones.", "It moves Au atoms by up to 1.4 Å, so the values are of a face that has rearranged, and may no longer end as it was cut.", "Another cut of this face gives 0.85 J/m², as the mean of its two sides."]}, "run_times": {"this_property": ["The learned potential PET-OMat, first guess at the structure, which DFT may not use (31 atoms): 7 s on 4 vCPUs (AMD EPYC).", "The learned potential PET-OMat, screening and relaxations of candidate slabs, 4 runs: from 1.9 min (at most 112 atoms, 1 face) to 5.1 min (at most 178 atoms, 7 faces) on 16 vCPUs, summing to 13 min.", "Our DFT code, r²SCAN relaxation in a fixed cell, 6 runs (cell with vacuum): from 92 s (62 atoms, 16 k-points, 6 steps) to 28 min (124 atoms, 8 k-points, 9 steps) on 16 vCPUs, summing to 56 min.", "Our DFT code, r²SCAN single point, 9 runs: from 2.0 min (31 atoms, 324 k-points) to 16 min (124 atoms, 18 k-points, cell with vacuum) on 16 vCPUs, summing to 63 min.", "Together these used 35 vCPU-hours.", "These runs were for 6 cuts of its faces together."]}}